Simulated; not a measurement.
{"series": "on several surfaces: MoO₂Cl₂ swaps Cl for the hydrogen of X–H", "what_changes": "the surface", "about": "These values are gathered from the members' own records, and the series may have further members that aren't given here. A pair of members is compared in the methods that have both. The methods disagree on it if two put it in opposite orders, each by more than any stated margin, and it's otherwise too close to tell if one is within that margin. Signs are counted likewise. A percentage is null where the mean size is within the margin. Agreement between methods doesn't show that they're right.", "quantities": [{"quantity": "the barrier from the lowest earlier minimum on the surface to the saddle, in eV", "methods_and_checks": ["Plane-wave PAW DFT on slabs in the DFT code, with no zero-point terms. A learned potential proposed the structures, r²SCAN+rVV10 converged them, and any other method is a single point on those. This sort of step hasn't been checked against measurements. Where 17 of our saddles' energies from the gas were set against experiments, mostly for small molecules on silicon and metals, r²SCAN+rVV10 was off by 0.38 eV on average (70% of their mean size), and too low in 16. On the same structures the error was 0.30 eV (55%) in rev-vdW-DF2, 0.28 eV (51%) in RPBE. RPBE has no dispersion term, so can put a state that dispersion binds, as it does a large adsorbed molecule, far too high. The methods' agreement is therefore also counted without it. A value “on a cluster” is a hybrid's on the slab, corrected to the named method on a cluster that is cut from it, and so isn't independent of that hybrid's."], "members": [{"member": "Ge(100)-(2×1), with one H on each dimer atom", "r²SCAN+rVV10": 0.89, "CCSD(T) on a cluster": 0.96, "HSE06-D3(BJ)": 0.83, "rev-vdW-DF2": 0.76, "RPBE": 0.93, "ωB97M-V on a cluster": 0.93}, {"member": "Si(100)-(2×1), with one H on each dimer atom", "r²SCAN+rVV10": 1.01, "CCSD(T) on a cluster": 1.05, "HSE06-D3(BJ)": 0.95, "rev-vdW-DF2": 0.93, "RPBE": 1.11, "ωB97M-V on a cluster": 1.05}], "agreement": {"margin": 0.03, "all methods but CCSD(T) on a cluster and RPBE and ωB97M-V on a cluster": {"on_each_member's_sign": {"agree": 2, "disagree": 0}, "on_each_pair's_order": {"agree": 1, "disagree": 0}}, "all methods": {"on_each_member's_sign": {"agree": 2, "disagree": 0}, "on_each_pair's_order": {"agree": 1, "disagree": 0}}, "HSE06-D3(BJ) against r²SCAN+rVV10": {"on_each_member's_sign": {"agree": 2, "disagree": 0}, "on_each_pair's_order": {"agree": 1, "disagree": 0}, "mean_difference": -0.06, "mean_absolute_difference_as_percent_of_the_mean_size": 6.3, "mean_absolute_difference_in_changes_between_members_as_percent_of_their_mean_size": 0.0}, "rev-vdW-DF2 against r²SCAN+rVV10": {"on_each_member's_sign": {"agree": 2, "disagree": 0}, "on_each_pair's_order": {"agree": 1, "disagree": 0}, "mean_difference": -0.105, "mean_absolute_difference_as_percent_of_the_mean_size": 11.1, "mean_absolute_difference_in_changes_between_members_as_percent_of_their_mean_size": 41.7}, "CCSD(T) on a cluster against r²SCAN+rVV10": {"on_each_member's_sign": {"agree": 2, "disagree": 0}, "on_each_pair's_order": {"agree": 1, "disagree": 0}, "mean_difference": 0.055, "mean_absolute_difference_as_percent_of_the_mean_size": 5.8, "mean_absolute_difference_in_changes_between_members_as_percent_of_their_mean_size": 25.0}, "RPBE against r²SCAN+rVV10": {"on_each_member's_sign": {"agree": 2, "disagree": 0}, "on_each_pair's_order": {"agree": 1, "disagree": 0}, "mean_difference": 0.07, "mean_absolute_difference_as_percent_of_the_mean_size": 7.4, "mean_absolute_difference_in_changes_between_members_as_percent_of_their_mean_size": 50.0}, "ωB97M-V on a cluster against r²SCAN+rVV10": {"on_each_member's_sign": {"agree": 2, "disagree": 0}, "on_each_pair's_order": {"agree": 1, "disagree": 0}, "mean_difference": 0.04, "mean_absolute_difference_as_percent_of_the_mean_size": 4.2, "mean_absolute_difference_in_changes_between_members_as_percent_of_their_mean_size": 0.0}}}, {"quantity": "the largest rise on the whole way from the reactants to the products, any desorption included, in eV", "methods_and_checks": ["Plane-wave PAW DFT on slabs in the DFT code, with no zero-point terms. A learned potential proposed the structures, r²SCAN+rVV10 converged them, and any other method is a single point on those. This sort of step hasn't been checked against measurements. Where 17 of our saddles' energies from the gas were set against experiments, mostly for small molecules on silicon and metals, r²SCAN+rVV10 was off by 0.38 eV on average (70% of their mean size), and too low in 16. On the same structures the error was 0.30 eV (55%) in rev-vdW-DF2, 0.28 eV (51%) in RPBE. RPBE has no dispersion term, so can put a state that dispersion binds, as it does a large adsorbed molecule, far too high. The methods' agreement is therefore also counted without it. A value “on a cluster” is a hybrid's on the slab, corrected to the named method on a cluster that is cut from it, and so isn't independent of that hybrid's."], "members": [{"member": "Ge(100)-(2×1), with one H on each dimer atom", "r²SCAN+rVV10": 1.17, "HSE06-D3(BJ)": 1.22, "rev-vdW-DF2": 0.99, "RPBE": 1.32, "ωB97M-V on a cluster": 1.1}, {"member": "Si(100)-(2×1), with one H on each dimer atom", "r²SCAN+rVV10": 1.01, "CCSD(T) on a cluster": 1.05, "HSE06-D3(BJ)": 1.05, "rev-vdW-DF2": 0.93, "RPBE": 1.53, "ωB97M-V on a cluster": 1.05}], "agreement": {"margin": 0.03, "all methods but RPBE and ωB97M-V on a cluster and CCSD(T) on a cluster": {"on_each_member's_sign": {"agree": 2, "disagree": 0}, "on_each_pair's_order": {"agree": 1, "disagree": 0}}, "all methods": {"on_each_member's_sign": {"agree": 2, "disagree": 0}, "on_each_pair's_order": {"agree": 0, "disagree": 1}}, "HSE06-D3(BJ) against r²SCAN+rVV10": {"on_each_member's_sign": {"agree": 2, "disagree": 0}, "on_each_pair's_order": {"agree": 1, "disagree": 0}, "mean_difference": 0.045, "mean_absolute_difference_as_percent_of_the_mean_size": 4.1, "mean_absolute_difference_in_changes_between_members_as_percent_of_their_mean_size": 6.3}, "rev-vdW-DF2 against r²SCAN+rVV10": {"on_each_member's_sign": {"agree": 2, "disagree": 0}, "on_each_pair's_order": {"agree": 1, "disagree": 0}, "mean_difference": -0.13, "mean_absolute_difference_as_percent_of_the_mean_size": 11.9, "mean_absolute_difference_in_changes_between_members_as_percent_of_their_mean_size": 62.5}, "RPBE against r²SCAN+rVV10": {"on_each_member's_sign": {"agree": 2, "disagree": 0}, "on_each_pair's_order": {"agree": 0, "disagree": 1}, "mean_difference": 0.335, "mean_absolute_difference_as_percent_of_the_mean_size": 30.7, "mean_absolute_difference_in_changes_between_members_as_percent_of_their_mean_size": 231.3}, "ωB97M-V on a cluster against r²SCAN+rVV10": {"on_each_member's_sign": {"agree": 2, "disagree": 0}, "on_each_pair's_order": {"agree": 1, "disagree": 0}, "mean_difference": -0.015, "mean_absolute_difference_as_percent_of_the_mean_size": 5.0, "mean_absolute_difference_in_changes_between_members_as_percent_of_their_mean_size": 68.7}}}, {"quantity": "the saddle's energy from the gas, in eV", "methods_and_checks": ["Plane-wave PAW DFT on slabs in the DFT code, with no zero-point terms. A learned potential proposed the structures, r²SCAN+rVV10 converged them, and any other method is a single point on those. This sort of step hasn't been checked against measurements. Where 17 of our saddles' energies from the gas were set against experiments, mostly for small molecules on silicon and metals, r²SCAN+rVV10 was off by 0.38 eV on average (70% of their mean size), and too low in 16. On the same structures the error was 0.30 eV (55%) in rev-vdW-DF2, 0.28 eV (51%) in RPBE. RPBE has no dispersion term, so can put a state that dispersion binds, as it does a large adsorbed molecule, far too high. The methods' agreement is therefore also counted without it. A value “on a cluster” is a hybrid's on the slab, corrected to the named method on a cluster that is cut from it, and so isn't independent of that hybrid's."], "members": [{"member": "Ge(100)-(2×1), with one H on each dimer atom", "r²SCAN+rVV10": 0.41, "HSE06-D3(BJ)": 0.16, "rev-vdW-DF2": 0.38, "RPBE": 1.32, "ωB97M-V on a cluster": 0.3}, {"member": "Si(100)-(2×1), with one H on each dimer atom", "r²SCAN+rVV10": 0.57, "HSE06-D3(BJ)": 0.31, "rev-vdW-DF2": 0.55, "RPBE": 1.53, "ωB97M-V on a cluster": 0.45}], "agreement": {"margin": 0.03, "all methods but RPBE and ωB97M-V on a cluster": {"on_each_member's_sign": {"agree": 2, "disagree": 0}, "on_each_pair's_order": {"agree": 1, "disagree": 0}}, "all methods": {"on_each_member's_sign": {"agree": 2, "disagree": 0}, "on_each_pair's_order": {"agree": 1, "disagree": 0}}, "HSE06-D3(BJ) against r²SCAN+rVV10": {"on_each_member's_sign": {"agree": 2, "disagree": 0}, "on_each_pair's_order": {"agree": 1, "disagree": 0}, "mean_difference": -0.255, "mean_absolute_difference_as_percent_of_the_mean_size": 52.0, "mean_absolute_difference_in_changes_between_members_as_percent_of_their_mean_size": 6.2}, "rev-vdW-DF2 against r²SCAN+rVV10": {"on_each_member's_sign": {"agree": 2, "disagree": 0}, "on_each_pair's_order": {"agree": 1, "disagree": 0}, "mean_difference": -0.025, "mean_absolute_difference_as_percent_of_the_mean_size": 5.1, "mean_absolute_difference_in_changes_between_members_as_percent_of_their_mean_size": 6.3}, "RPBE against r²SCAN+rVV10": {"on_each_member's_sign": {"agree": 2, "disagree": 0}, "on_each_pair's_order": {"agree": 1, "disagree": 0}, "mean_difference": 0.935, "mean_absolute_difference_as_percent_of_the_mean_size": 190.8, "mean_absolute_difference_in_changes_between_members_as_percent_of_their_mean_size": 31.2}, "ωB97M-V on a cluster against r²SCAN+rVV10": {"on_each_member's_sign": {"agree": 2, "disagree": 0}, "on_each_pair's_order": {"agree": 1, "disagree": 0}, "mean_difference": -0.115, "mean_absolute_difference_as_percent_of_the_mean_size": 23.5, "mean_absolute_difference_in_changes_between_members_as_percent_of_their_mean_size": 6.2}}}, {"quantity": "the adsorption energy, in eV", "methods_and_checks": ["Plane-wave PAW DFT on slabs in the DFT code, with no zero-point terms. A learned potential proposed the structures, r²SCAN+rVV10 converged them, and any other method is a single point on those. This sort of step hasn't been checked against measurements. Where 17 of our saddles' energies from the gas were set against experiments, mostly for small molecules on silicon and metals, r²SCAN+rVV10 was off by 0.38 eV on average (70% of their mean size), and too low in 16. On the same structures the error was 0.30 eV (55%) in rev-vdW-DF2, 0.28 eV (51%) in RPBE. RPBE has no dispersion term, so can put a state that dispersion binds, as it does a large adsorbed molecule, far too high. The methods' agreement is therefore also counted without it. A value “on a cluster” is a hybrid's on the slab, corrected to the named method on a cluster that is cut from it, and so isn't independent of that hybrid's."], "members": [{"member": "Ge(100)-(2×1), with one H on each dimer atom", "r²SCAN+rVV10": -0.47, "HSE06-D3(BJ)": -0.67, "rev-vdW-DF2": -0.38, "RPBE": 0.38, "ωB97M-V on a cluster": -0.63}, {"member": "Si(100)-(2×1), with one H on each dimer atom", "r²SCAN+rVV10": -0.44, "HSE06-D3(BJ)": -0.64, "rev-vdW-DF2": -0.38, "RPBE": 0.42, "ωB97M-V on a cluster": -0.6}], "agreement": {"margin": 0.03, "all methods but RPBE and ωB97M-V on a cluster": {"on_each_member's_sign": {"agree": 2, "disagree": 0}, "on_each_pair's_order": {"agree": 0, "disagree": 0, "too_close_to_tell": 1}}, "all methods": {"on_each_member's_sign": {"agree": 0, "disagree": 2}, "on_each_pair's_order": {"agree": 0, "disagree": 0, "too_close_to_tell": 1}}, "HSE06-D3(BJ) against r²SCAN+rVV10": {"on_each_member's_sign": {"agree": 2, "disagree": 0}, "on_each_pair's_order": {"agree": 0, "disagree": 0, "too_close_to_tell": 1}, "mean_difference": -0.2, "mean_absolute_difference_as_percent_of_the_mean_size": 44.0, "mean_absolute_difference_in_changes_between_members_as_percent_of_their_mean_size": null}, "rev-vdW-DF2 against r²SCAN+rVV10": {"on_each_member's_sign": {"agree": 2, "disagree": 0}, "on_each_pair's_order": {"agree": 0, "disagree": 0, "too_close_to_tell": 1}, "mean_difference": 0.075, "mean_absolute_difference_as_percent_of_the_mean_size": 16.5, "mean_absolute_difference_in_changes_between_members_as_percent_of_their_mean_size": null}, "RPBE against r²SCAN+rVV10": {"on_each_member's_sign": {"agree": 0, "disagree": 2}, "on_each_pair's_order": {"agree": 0, "disagree": 0, "too_close_to_tell": 1}, "mean_difference": 0.855, "mean_absolute_difference_as_percent_of_the_mean_size": 187.9, "mean_absolute_difference_in_changes_between_members_as_percent_of_their_mean_size": null}, "ωB97M-V on a cluster against r²SCAN+rVV10": {"on_each_member's_sign": {"agree": 2, "disagree": 0}, "on_each_pair's_order": {"agree": 0, "disagree": 0, "too_close_to_tell": 1}, "mean_difference": -0.16, "mean_absolute_difference_as_percent_of_the_mean_size": 35.2, "mean_absolute_difference_in_changes_between_members_as_percent_of_their_mean_size": null}}}, {"quantity": "the reaction energy, in eV", "methods_and_checks": ["Plane-wave PAW DFT on slabs in the DFT code, with no zero-point terms. A learned potential proposed the structures, r²SCAN+rVV10 converged them, and any other method is a single point on those. This sort of step hasn't been checked against measurements. Where 17 of our saddles' energies from the gas were set against experiments, mostly for small molecules on silicon and metals, r²SCAN+rVV10 was off by 0.38 eV on average (70% of their mean size), and too low in 16. On the same structures the error was 0.30 eV (55%) in rev-vdW-DF2, 0.28 eV (51%) in RPBE. RPBE has no dispersion term, so can put a state that dispersion binds, as it does a large adsorbed molecule, far too high. The methods' agreement is therefore also counted without it. A value “on a cluster” is a hybrid's on the slab, corrected to the named method on a cluster that is cut from it, and so isn't independent of that hybrid's."], "members": [{"member": "Ge(100)-(2×1), with one H on each dimer atom", "r²SCAN+rVV10": 0.69, "HSE06-D3(BJ)": 0.54, "rev-vdW-DF2": 0.61, "RPBE": 0.65, "ωB97M-V on a cluster": 0.47}, {"member": "Si(100)-(2×1), with one H on each dimer atom", "r²SCAN+rVV10": 0.55, "HSE06-D3(BJ)": 0.41, "rev-vdW-DF2": 0.5, "RPBE": 0.57, "ωB97M-V on a cluster": 0.31}], "agreement": {"margin": 0.03, "all methods but RPBE and ωB97M-V on a cluster": {"on_each_member's_sign": {"agree": 2, "disagree": 0}, "on_each_pair's_order": {"agree": 1, "disagree": 0}}, "all methods": {"on_each_member's_sign": {"agree": 2, "disagree": 0}, "on_each_pair's_order": {"agree": 1, "disagree": 0}}, "HSE06-D3(BJ) against r²SCAN+rVV10": {"on_each_member's_sign": {"agree": 2, "disagree": 0}, "on_each_pair's_order": {"agree": 1, "disagree": 0}, "mean_difference": -0.145, "mean_absolute_difference_as_percent_of_the_mean_size": 23.4, "mean_absolute_difference_in_changes_between_members_as_percent_of_their_mean_size": 7.1}, "rev-vdW-DF2 against r²SCAN+rVV10": {"on_each_member's_sign": {"agree": 2, "disagree": 0}, "on_each_pair's_order": {"agree": 1, "disagree": 0}, "mean_difference": -0.065, "mean_absolute_difference_as_percent_of_the_mean_size": 10.5, "mean_absolute_difference_in_changes_between_members_as_percent_of_their_mean_size": 21.4}, "RPBE against r²SCAN+rVV10": {"on_each_member's_sign": {"agree": 2, "disagree": 0}, "on_each_pair's_order": {"agree": 1, "disagree": 0}, "mean_difference": -0.01, "mean_absolute_difference_as_percent_of_the_mean_size": 4.8, "mean_absolute_difference_in_changes_between_members_as_percent_of_their_mean_size": 42.9}, "ωB97M-V on a cluster against r²SCAN+rVV10": {"on_each_member's_sign": {"agree": 2, "disagree": 0}, "on_each_pair's_order": {"agree": 1, "disagree": 0}, "mean_difference": -0.23, "mean_absolute_difference_as_percent_of_the_mean_size": 37.1, "mean_absolute_difference_in_changes_between_members_as_percent_of_their_mean_size": 14.3}}}]}